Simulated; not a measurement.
{"formula": "Pt2Si", "space_group": "I4/mmm", "property": "relaxed structure and ground state", "method": {"name": "PBE+D3", "program": "dft", "in_general": "The crystal is relaxed with density functional theory in a plane-wave PAW code, using PBE+D3, with spin. That is PBE, a GGA functional, with the D3(BJ) correction for dispersion forces. DFT starts from a learned potential's guess (PET-MAD or PET-OMat) where that lies near the starting structure, and from the starting structure too where the guess goes far. A few collinear magnetic orders are tried wherever a moment survives, and the relaxation keeps the starting symmetry unless such an order lowers it. All this is at 0 K, for perfectly ordered crystals, without zero-point energy, spin–orbit coupling or a Hubbard U."}, "values": {"volume_Å3_per_atom": 15.31, "density_g_per_cm3": 15.12, "formation_energy_eV_per_atom": -0.731, "band_gap_eV": 0.0, "magnetic_order": "none"}, "structure": {"cell": {"a": 3.938, "c": 5.922}, "sites": [["Pt", "4d", 0, 0.5, 0.25], ["Si", "2a", 0, 0, 0]], "relaxed_in": "PBE+D3", "starting_structure": "a measured one from the Crystallography Open Database", "before_relaxation": {"space_group": "I4/mmm", "cell": {"a": 3.948, "c": 5.963}, "sites": [["Pt", "4d", 0, 0.5, 0.25], ["Si", "2a", 0, 0, 0]]}}, "measured": ["Measured at an unlisted temperature: a = 3.948 Å and c = 5.963 Å (Zeitschrift für Metallkunde 69, 524, 1978; COD 1539010). The relaxed volume is 1.2% smaller."], "notes_on_the_results": {"notes": ["Relaxed Pt₂Si: space group I4/mmm, 3 atoms in the primitive cell, 15.31 Å³ per atom, 15.12 g/cm³", "Neighbours: Pt has 4 Si at 2.46 Å and 6 Pt (4 at 2.78 and 2 at 2.96 Å). Si has 8 Pt at 2.46 Å [cube]. The shortest Si–Si distance is 3.94 Å.", "Formation energy: −0.731 eV per atom, from fcc Pt (space group Fm-3m) and Si (space group Fd-3m).", "Magnetism: no moments. No lower state came from starting with parallel spins.", "Band gap (PBE+D3): none, so it is a metal. The density of states at the Fermi level, averaged over about 0.1 eV, is 0.25 per eV per atom."]}, "run_times": {"this_calculation": ["PBE+D3 single point, 4 runs (3 atoms): from 2 s (200 k-points, spin-polarised) to 3 s (9×9×9 k-mesh, spin-polarised, light settings) on 4 vCPUs (AMD EPYC), summing to 11 s.", "PBE+D3 relaxation, 2 runs (3 atoms, 7 steps): 4 s (800 k-points) and 9 s (17×17×17 k-mesh) on 4 vCPUs (AMD EPYC).", "PBE+D3 single point with band energies (3 atoms, 10×10×10 k-mesh, bands at 424 k-points): 4 s on 4 vCPUs (AMD EPYC).", "s-dftd3, D3 dispersion energies at several volumes (3 atoms): 1 s on 4 vCPUs (Intel Xeon).", "Together these used 1.9 vCPU-minutes."]}}